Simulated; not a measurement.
{"series": "A molecule breaks one of a surface atom's bonds (the proton's relay: none; the surface: bare α-quartz SiO₂(0001), closed by siloxane bridges; the site: 1; the bond: to *O (a back bond); the atom's end groups: none; the atom's bonds to the solid: 4)", "what_changes": "the etchant", "about": "These values are gathered from the members' own records, and the series may have further members that aren't given here. A pair of members is compared in the methods that have both. The methods disagree on it if two put it in opposite orders, each by more than any stated margin, and it's otherwise too close to tell if one is within that margin. Signs are counted likewise. A percentage is null where the mean size is within the margin. Agreement between methods doesn't show that they're right.", "quantities": [{"quantity": "the barrier from the lowest earlier minimum on the surface to the saddle, in eV"}, {"quantity": "the largest rise on the whole way from the reactants to the products, any desorption included, in eV"}, {"quantity": "the saddle's energy from the gas, in eV"}, {"quantity": "the adsorption energy, in eV", "methods_and_checks": [{"for": ["Cl₂", "HCl"], "about": "Plane-wave PAW DFT on slabs in VASP 6.6.1, with no zero-point terms. A learned potential proposed the structures, r²SCAN+rVV10 converged them, and any other method is a single point on those. Where 17 saddles from the same search were set against experiments, mostly for small molecules on silicon and metals, r²SCAN+rVV10's energy from the gas was off by 0.38 eV on average (70% of their mean size), and too low in 16. Against seven measured activation energies of eliminations from silanes, halodisilanes and germanes in the gas, r²SCAN+rVV10 with zero-point terms was off by 0.18 eV on average (8%), and missed our mark on the changes between like reactions (0.28 eV off, or about 100% of their mean size). On those molecules ωB97M-V (7%) and CCSD(T) (5%) met our marks. The highest step of one atom's removal didn't predict the measured activation energies of eight whole etches of Si and SiO₂, and missed our mark. Three of those, all by halogens or their atoms, had a stage for which no path to a stable product was found, and the other five were off by 0.8 eV on average (about 80%). These checks, and any counts of repeated searches, are from calculations in our DFT code, another code. The quickest 26 of 28 steps that were searched afresh in both codes had the same sort of outcome, though in one a search found only a part of the path. Their r²SCAN+rVV10 barriers and other energies differed by a mean 0.018 eV (under 2%), and by at most 0.05 eV but for two reaction energies (0.13 and 0.28 eV), whose searches probably found different products. The other 2 weren't compared. RPBE has no dispersion term, so can put a state that dispersion binds, as it does a large adsorbed molecule, far too high. The methods' agreement is therefore also counted without it. A value “on a cluster” is a hybrid's on the slab, corrected to the named method on a cluster that is cut from it, and so isn't independent of that hybrid's."}, {"for": ["H₂O"], "about": "Plane-wave PAW DFT on slabs in VASP 6.6.1, with no zero-point terms. A learned potential proposed the structures, r²SCAN+rVV10 converged them, and any other method is a single point on those. Where 17 saddles from the same search were set against experiments, mostly for small molecules on silicon and metals, r²SCAN+rVV10's energy from the gas was off by 0.38 eV on average (70% of their mean size), and too low in 16. Against seven measured activation energies of eliminations from silanes, halodisilanes and germanes in the gas, r²SCAN+rVV10 with zero-point terms was off by 0.18 eV on average (8%), and missed our mark on the changes between like reactions (0.28 eV off, or about 100% of their mean size). On those molecules ωB97M-V (7%) and CCSD(T) (5%) met our marks. The highest step of one atom's removal didn't predict the measured activation energies of eight whole etches of Si and SiO₂, and missed our mark. Three of those, all by halogens or their atoms, had a stage for which no path to a stable product was found, and the other five were off by 0.8 eV on average (about 80%). These checks, and any counts of repeated searches, are from calculations in our DFT code, another code. The quickest 26 of 28 steps that were searched afresh in both codes had the same sort of outcome, though in one a search found only a part of the path. Their r²SCAN+rVV10 barriers and other energies differed by a mean 0.018 eV (under 2%), and by at most 0.05 eV but for two reaction energies (0.13 and 0.28 eV), whose searches probably found different products. The other 2 weren't compared. RPBE has no dispersion term, so can put a state that dispersion binds, as it does a large adsorbed molecule, far too high. The methods' agreement is therefore also counted without it."}], "members": [{"member": "Cl₂", "note": "Its own record lists a doubt.", "r²SCAN+rVV10": -0.18, "CCSD(T) on a cluster": -0.21, "HSE06-D3(BJ)": -0.22, "rev-vdW-DF2": -0.17, "RPBE": 0.08, "ωB97M-V on a cluster": -0.22}, {"member": "HCl", "note": "Its own record lists a doubt.", "r²SCAN+rVV10": -0.22, "CCSD(T) on a cluster": -0.23, "HSE06-D3(BJ)": -0.24, "rev-vdW-DF2": -0.2, "RPBE": 0.04, "ωB97M-V on a cluster": -0.23}, {"member": "H₂O", "note": "Its own record lists a doubt.", "r²SCAN+rVV10": -0.2, "HSE06-D3(BJ)": -0.18, "rev-vdW-DF2": -0.17, "RPBE": 0.03}], "agreement": {"margin": 0.03, "all methods but CCSD(T) on a cluster and RPBE and ωB97M-V on a cluster": {"on_each_member's_sign": {"agree": 3, "disagree": 0}, "on_each_pair's_order": {"agree": 0, "disagree": 0, "too_close_to_tell": 3}}, "all methods": {"on_each_member's_sign": {"agree": 0, "disagree": 2, "too_close_to_tell": 1}, "on_each_pair's_order": {"agree": 0, "disagree": 1, "too_close_to_tell": 2}}, "HSE06-D3(BJ) against r²SCAN+rVV10": {"on_each_member's_sign": {"agree": 3, "disagree": 0}, "on_each_pair's_order": {"agree": 0, "disagree": 0, "too_close_to_tell": 3}, "mean_difference": -0.0133, "mean_absolute_difference_as_percent_of_the_mean_size": 13.3, "mean_absolute_difference_in_changes_between_members_as_percent_of_their_mean_size": null}, "rev-vdW-DF2 against r²SCAN+rVV10": {"on_each_member's_sign": {"agree": 3, "disagree": 0}, "on_each_pair's_order": {"agree": 0, "disagree": 0, "too_close_to_tell": 3}, "mean_difference": 0.02, "mean_absolute_difference_as_percent_of_the_mean_size": 10.0, "mean_absolute_difference_in_changes_between_members_as_percent_of_their_mean_size": null}, "RPBE against r²SCAN+rVV10": {"on_each_member's_sign": {"agree": 0, "disagree": 2, "too_close_to_tell": 1}, "on_each_pair's_order": {"agree": 1, "disagree": 0, "too_close_to_tell": 2}, "mean_difference": 0.25, "mean_absolute_difference_as_percent_of_the_mean_size": 125.0, "mean_absolute_difference_in_changes_between_members_as_percent_of_their_mean_size": null}, "CCSD(T) on a cluster against r²SCAN+rVV10": {"on_each_member's_sign": {"agree": 2, "disagree": 0}, "on_each_pair's_order": {"agree": 0, "disagree": 0, "too_close_to_tell": 1}, "mean_difference": -0.02, "mean_absolute_difference_as_percent_of_the_mean_size": 10.0, "mean_absolute_difference_in_changes_between_members_as_percent_of_their_mean_size": 50.0}, "ωB97M-V on a cluster against r²SCAN+rVV10": {"on_each_member's_sign": {"agree": 2, "disagree": 0}, "on_each_pair's_order": {"agree": 0, "disagree": 0, "too_close_to_tell": 1}, "mean_difference": -0.025, "mean_absolute_difference_as_percent_of_the_mean_size": 12.5, "mean_absolute_difference_in_changes_between_members_as_percent_of_their_mean_size": 75.0}}}, {"quantity": "the reaction energy, in eV", "methods_and_checks": [{"for": ["Cl₂", "HCl"], "about": "Plane-wave PAW DFT on slabs in VASP 6.6.1, with no zero-point terms. A learned potential proposed the structures, r²SCAN+rVV10 converged them, and any other method is a single point on those. Where 17 saddles from the same search were set against experiments, mostly for small molecules on silicon and metals, r²SCAN+rVV10's energy from the gas was off by 0.38 eV on average (70% of their mean size), and too low in 16. Against seven measured activation energies of eliminations from silanes, halodisilanes and germanes in the gas, r²SCAN+rVV10 with zero-point terms was off by 0.18 eV on average (8%), and missed our mark on the changes between like reactions (0.28 eV off, or about 100% of their mean size). On those molecules ωB97M-V (7%) and CCSD(T) (5%) met our marks. The highest step of one atom's removal didn't predict the measured activation energies of eight whole etches of Si and SiO₂, and missed our mark. Three of those, all by halogens or their atoms, had a stage for which no path to a stable product was found, and the other five were off by 0.8 eV on average (about 80%). These checks, and any counts of repeated searches, are from calculations in our DFT code, another code. The quickest 26 of 28 steps that were searched afresh in both codes had the same sort of outcome, though in one a search found only a part of the path. Their r²SCAN+rVV10 barriers and other energies differed by a mean 0.018 eV (under 2%), and by at most 0.05 eV but for two reaction energies (0.13 and 0.28 eV), whose searches probably found different products. The other 2 weren't compared. RPBE has no dispersion term, so can put a state that dispersion binds, as it does a large adsorbed molecule, far too high. The methods' agreement is therefore also counted without it. A value “on a cluster” is a hybrid's on the slab, corrected to the named method on a cluster that is cut from it, and so isn't independent of that hybrid's."}, {"for": ["H₂O"], "about": "Plane-wave PAW DFT on slabs in VASP 6.6.1, with no zero-point terms. A learned potential proposed the structures, r²SCAN+rVV10 converged them, and any other method is a single point on those. Where 17 saddles from the same search were set against experiments, mostly for small molecules on silicon and metals, r²SCAN+rVV10's energy from the gas was off by 0.38 eV on average (70% of their mean size), and too low in 16. Against seven measured activation energies of eliminations from silanes, halodisilanes and germanes in the gas, r²SCAN+rVV10 with zero-point terms was off by 0.18 eV on average (8%), and missed our mark on the changes between like reactions (0.28 eV off, or about 100% of their mean size). On those molecules ωB97M-V (7%) and CCSD(T) (5%) met our marks. The highest step of one atom's removal didn't predict the measured activation energies of eight whole etches of Si and SiO₂, and missed our mark. Three of those, all by halogens or their atoms, had a stage for which no path to a stable product was found, and the other five were off by 0.8 eV on average (about 80%). These checks, and any counts of repeated searches, are from calculations in our DFT code, another code. The quickest 26 of 28 steps that were searched afresh in both codes had the same sort of outcome, though in one a search found only a part of the path. Their r²SCAN+rVV10 barriers and other energies differed by a mean 0.018 eV (under 2%), and by at most 0.05 eV but for two reaction energies (0.13 and 0.28 eV), whose searches probably found different products. The other 2 weren't compared. RPBE has no dispersion term, so can put a state that dispersion binds, as it does a large adsorbed molecule, far too high. The methods' agreement is therefore also counted without it."}], "members": [{"member": "Cl₂", "note": "Its path reached no stable product."}, {"member": "HCl", "note": "Its own record lists a doubt.", "r²SCAN+rVV10": -0.54, "CCSD(T) on a cluster": -0.4, "HSE06-D3(BJ)": -0.52, "rev-vdW-DF2": -0.55, "RPBE": -0.32, "ωB97M-V on a cluster": -0.5}, {"member": "H₂O", "note": "Its own record lists a doubt. It's to the lowest product found. The path's own is -0.51 eV in r²SCAN+rVV10.", "r²SCAN+rVV10": -0.7, "HSE06-D3(BJ)": -0.63, "rev-vdW-DF2": -0.67, "RPBE": -0.44}], "agreement": {"margin": 0.03, "all methods but CCSD(T) on a cluster and RPBE and ωB97M-V on a cluster": {"on_each_member's_sign": {"agree": 2, "disagree": 0}, "on_each_pair's_order": {"agree": 1, "disagree": 0}}, "all methods": {"on_each_member's_sign": {"agree": 2, "disagree": 0}, "on_each_pair's_order": {"agree": 1, "disagree": 0}}, "HSE06-D3(BJ) against r²SCAN+rVV10": {"on_each_member's_sign": {"agree": 2, "disagree": 0}, "on_each_pair's_order": {"agree": 1, "disagree": 0}, "mean_difference": 0.045, "mean_absolute_difference_as_percent_of_the_mean_size": 7.3, "mean_absolute_difference_in_changes_between_members_as_percent_of_their_mean_size": 31.2}, "rev-vdW-DF2 against r²SCAN+rVV10": {"on_each_member's_sign": {"agree": 2, "disagree": 0}, "on_each_pair's_order": {"agree": 1, "disagree": 0}, "mean_difference": 0.01, "mean_absolute_difference_as_percent_of_the_mean_size": 3.2, "mean_absolute_difference_in_changes_between_members_as_percent_of_their_mean_size": 25.0}, "RPBE against r²SCAN+rVV10": {"on_each_member's_sign": {"agree": 2, "disagree": 0}, "on_each_pair's_order": {"agree": 1, "disagree": 0}, "mean_difference": 0.24, "mean_absolute_difference_as_percent_of_the_mean_size": 38.7, "mean_absolute_difference_in_changes_between_members_as_percent_of_their_mean_size": 25.0}}}]}